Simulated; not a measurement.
{"molecule": "P(NH2)2", "what": "The cross section and rate for the ionisation of diamidophosphorus by electrons, with its polarisability, in the gas", "formula": "H4N2P", "ligands": {"NH2": "amido"}, "about": "Each species is calculated as one molecule in vacuum, in its lowest form found. Molecules are chosen to fill series, and some have never been made.", "series": ["The ions of M(NH2)2, in the gas", "The ions of PX2, in the gas", "The ions of PH₂₋ₙ(NH2)ₙ, in the gas", "The ions of P(NH2)ₙ, in the gas"], "method": {"structure": "The lowest form found of the neutral, a doublet, from starts that the learned potential OrbMol-v2 proposed. It was relaxed in ωB97X-D3(BJ), in PySCF.", "cross_section": "The binary-encounter-Bethe (BEB) model of Kim and Rudd (Phys. Rev. A 50, 3954), a formula with no fitted constant, on the binding and kinetic energies of Hartree–Fock orbitals from PySCF 2.15.1. Those are in def2-TZVP. The level with the largest share (96%) of the orbital that ωB97X-D3(BJ)'s ion lacks is moved to ωB97M-V's vertical ionisation energy, as is any that lies above that, and the others keep Hartree–Fock's energies, which are often too deep. The rates depend strongly on those levels, so they're rougher than the peak. It's the total over all the ions that a collision gives, but leaves out excitation followed by autoionisation. Orbitals of like energies are listed together. Atoms beyond Ne have that basis uncontracted, and SBKJC core potentials, after Huo and Kim (Chem. Phys. Lett. 319, 576). Ionisation from those cores is left out.", "on_G₀W₀'s_levels": "The same sum, on ωB97X-D3(BJ)'s orbitals in that basis, with their binding energies from PySCF's G₀W₀ (density-fitted, by analytic continuation), and with no level moved. Each estimates a band of the photoelectron spectrum, without spin–orbit coupling, though beyond about 20 eV a real band often breaks up into satellites. Levels that DFT puts deeper than 40 eV only keep DFT's energies, and are marked so. A level's make-up is Löwdin's, in the free atoms' orbitals. Each spin has levels of its own, which only roughly stand for the ion's multiplets.", "dipole_and_polarisability": "ωB97M-V without its VV10 term, in PySCF, with all electrons in x2c-TZVPPall and diffuse functions. The polarisability is the electronic part alone, from the dipole in small static fields."}, "checks_against_measurements": ["On 13 measured peak cross sections of main-group molecules (etchants, CO2 and halides of Si, Ga, Ge and Sn), BEB on Hartree–Fock's levels is off by a mean of 1.54 Å² (20.6%), and it misses the limits that were set beforehand (20% in values, 50% in their differences, and 85% of those with the right sign). Its mean signed error is -9.8%, and its largest is 3.71 Å². Its differences between related molecules are 38% off, and 10 of the 11 that are clearly not zero have the right sign. On those 13, BEB on G₀W₀'s levels is off by 22.7%, and misses the limits too. On 7 more (alcohols, oxides of nitrogen and C2H2), which are too few to judge, the two are off by 12.5% and 20.6%, or 16.1% and 19.5% with a rough value for SiMe4.", "The rates, and the cross sections away from the peak, aren't checked.", "On 240 measured photoelectron bands up to 20 eV, of 50 small closed-shell molecules with no metal (matched in order), G₀W₀ is off by a mean of 0.24 eV (1.6%) and at most 1.0 eV, which passes the limit of 3% that was set beforehand. On 58 measured first bands of closed shells, many with heavy atoms, G₀W₀ is off by a mean of 0.15 eV (1.3%) and at most 0.5 eV, which passes the limit of 3% that was set beforehand. Radicals' aren't checked.", "On 16 measured polarisabilities (of hydrides, halides, three metallocenes and OsO4), ωB97M-V is off by a mean of 0.31 Å³ (3.6%), which passes the limit of 6% that was set beforehand, as do its trends. It had no case like this one, so this counts as unchecked."], "vertical_ionisation_energy_eV": {"ωB97M-V": 6.68, "PBE0-D3(BJ)": 6.87, "r²SCAN-D4": 6.83, "B2GP-PLYP-D3(BJ)": 6.76, "CCSD(T)": 6.76}, "Hartree–Fock_orbitals_[binding_eV,kinetic_eV,electrons]": [[7.6, 26.5, 1, "moved to the ionisation energy"], [9.8, 31.4, 1], [10.8, 35.0, 1], [12.2, 36.8, 1], [12.3, 31.4, 1], [13.4, 33.8, 2], [15.6, 40.0, 2], [18.0, 34.8, 2], [18.4, 33.5, 2], [20.4, 28.2, 1], [21.5, 26.0, 1], [30.7, 50.4, 2], [32.2, 43.7, 2], [423.1, 601.8, 4]], "BEB_cross_section_Å²": {"8 eV": 0.262, "10 eV": 0.651, "12 eV": 1.16, "15 eV": 2.17, "20 eV": 3.88, "30 eV": 6.45, "50 eV": 8.48, "70 eV": 8.83, "100 eV": 8.5, "200 eV": 6.65, "500 eV": 3.86, "1000 eV": 2.33}, "its_peak": {"eV": 70, "Å²": 8.83}, "BEB_rate_coefficient_for_Maxwellian_electrons_m³_per_s": {"kT = 2 eV": {"value": 7.8e-16, "with_the_methods'_highest_and_lowest_ionisation_energies": [7e-16, 7.8e-16]}, "kT = 3 eV": {"value": 3.8e-15, "with_the_methods'_highest_and_lowest_ionisation_energies": [3.5e-15, 3.8e-15]}, "kT = 5 eV": {"value": 1.7e-14, "with_the_methods'_highest_and_lowest_ionisation_energies": [1.6e-14, 1.7e-14]}, "kT = 10 eV": {"value": 7.1e-14, "with_the_methods'_highest_and_lowest_ionisation_energies": [6.9e-14, 7.1e-14]}}, "on_G₀W₀'s_levels": {"G₀W₀_levels_[binding_eV,kinetic_eV,electrons,make-up]": [[6.9, 27.2, 1, "71% P 3p, 22% N 2p"], [9.4, 35.7, 1, "65% N 2p"], [10.0, 37.4, 1, "69% N 2p"], [11.4, 36.0, 1, "76% N 2p"], [11.6, 30.7, 1, "45% N 2p, 28% P 3p"], [12.2, 33.2, 2, "57% N 2p, 26% P 3p"], [14.6, 41.0, 2, "69% N 2p"], [17.0, 35.4, 2, "64% N 2p, 28% H 1s"], [17.4, 34.0, 2, "65% N 2p, 28% H 1s"], [18.9, 28.1, 1, "54% N 2p, 31% P 3s"], [19.4, 27.0, 1, "49% N 2p, 36% P 3s"], [26.8, 51.3, 2, "63% N 2s, 26% H 1s"], [27.9, 43.8, 2, "56% N 2s, 22% H 1s"], [391.9, 601.4, 4, "100% N 1s", "DFT's"]], "BEB_cross_section_Å²": {"8 eV": 0.199, "10 eV": 0.595, "12 eV": 1.2, "15 eV": 2.42, "20 eV": 4.39, "30 eV": 7.19, "50 eV": 9.35, "70 eV": 9.68, "100 eV": 9.27, "200 eV": 7.21, "500 eV": 4.17, "1000 eV": 2.51}, "its_peak": {"eV": 68, "Å²": 9.69}, "BEB_rate_coefficient_for_Maxwellian_electrons_m³_per_s": {"kT = 2 eV": 7.5e-16, "kT = 3 eV": 3.9e-15, "kT = 5 eV": 1.9e-14, "kT = 10 eV": 7.8e-14}, "agreement": "Its first level, at 6.89 eV, is 3% above ωB97M-V's vertical ionisation energy. Its peak is 10% above that on Hartree–Fock's levels, and its rate at kT = 3 eV is 4% above theirs."}, "in_ωB97M-V": {"dipole_moment_D": 1.05, "mean_polarisability_Å³": 7.26}, "atoms_in_ωB97X-D3(BJ)_Å": "P 0.000 0.000 0.000; N 1.387 0.725 -0.675; H 1.213 1.544 -1.238; H 2.060 0.105 -1.108; N 0.850 -1.129 0.953; H 0.276 -1.812 1.424; H 1.573 -0.761 1.558", "run_times": ["ωB97X-D3(BJ) relaxations of a neutral species, with its vibrations, and its single points in four functionals and with spin–orbit coupling, and its ions at that structure, its Hartree–Fock orbitals and its dipole in small fields, in PySCF (7 atoms): 188 s on 4 vCPUs (AMD EPYC).", "ωB97X-D3(BJ) single points of a neutral and its cation, with the neutral's Hartree–Fock orbitals and G0W0 levels, in PySCF (7 atoms): 24 s on 4 vCPUs (AMD EPYC)."]}